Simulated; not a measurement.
{"formula": "Pd5SnSe2", "space_group": "I4/mmm", "property": "relaxed structure and formation energy", "method": {"name": "r²SCAN+rVV10", "program": "dft", "known_error": "On layered crystals in our tests, it missed measured formation enthalpies by 0.08 eV per atom and volumes by 1.9% on average. Its competing phases and elements may have used any of our builds. Put on one zero, their energies agreed within 0.13 meV per atom in nine of ten, but about one magnetic run in fifty ended in another state."}, "notes": ["A learned potential took the relaxation's first steps, and DFT finished it. No distortion of lower symmetry was looked for, except any that an order of spins or orbitals brings, so the crystal may be unstable against one.", "The values with spin–orbit coupling rest on a further run, with no atom moved. All the others leave it out.", "The hull is built from a list of measured and predicted phases of these elements, in the same method. Most of those were relaxed by a learned potential and then loosely by DFT, which in a few left the potential's cell as it was.", "In our tests the cohesive energies of 22 transition metals missed by 0.4 eV per atom on average, and a compound carries its elements' errors in proportion.", "The states at the Fermi level are averaged over about 0.1 eV.", "A label such as Pd1 counts that element's sites, in the structure's order.", "The formation energy is relative to fcc Pd (ferromagnetic in r²SCAN+rVV10, unlike the real metal; the moments lower that metal by about 10 meV per Pd atom), grey Sn and trigonal Se.", "Our list of phases has no other structure of this formula, so none was compared."], "values": {"formation_energy_eV_per_atom": -0.421, "energy_above_hull_meV_per_atom": 31, "cohesive_energy_eV_per_atom": 4.31, "band_gap_eV": 0.0, "states_at_fermi_level_per_eV_per_atom": 0.35, "unenhanced_sommerfeld_coefficient_mJ_per_K2_per_mol_of_atoms": 0.82, "density_g_per_cm3": 9.32, "volume_Å3_per_atom": 18.0, "magnetic_order": "none", "formation_energy_with_spin_orbit_eV_per_atom": -0.416, "band_gap_with_spin_orbit_eV": 0.0, "states_at_fermi_level_with_spin_orbit_per_eV_per_atom": 0.36, "dimensions_of_bonding": 2, "is_polar": false, "nearest_neighbours_Å": {"Pd–Se": 2.5, "Pd–Sn": 2.81}, "neighbours": {"Pd1": "4 Sn at 2.81 Å and 8 Pd at 2.81 Å [cuboctahedron]", "Pd2": "2 Se at 2.50 Å (105° apart), 6 Pd at 2.81 Å and 2 Sn at 2.81 Å", "Sn": "12 Pd at 2.81 Å [cuboctahedron]", "Se": "4 Pd at 2.50 Å"}, "shortest_distances_of_other_pairs_Å": {"Sn–Sn": 3.97}, "lowest_mixture_of_other_formulas": [{"formula": "PdSe", "space_group": "P4_2/m", "share_of_atoms": 0.5, "formation_energy_eV_per_atom": -0.378, "structure_is_from": "the Materials Project"}, {"formula": "Pd3Sn", "space_group": "Pm-3m", "share_of_atoms": 0.5, "formation_energy_eV_per_atom": -0.526, "structure_is_from": "the Materials Project"}], "energy_above_that_mixture_meV_per_atom": 31}, "structure": {"cell": {"a": 3.973, "c": 18.245}, "sites": [["Pd", "2a", 0, 0, 0], ["Pd", "8g", 0, 0.5, 0.1091], ["Sn", "2b", 0, 0, 0.5], ["Se", "4e", 0, 0, 0.1923]], "relaxed_in": "r²SCAN+rVV10", "before_relaxation": {"source": "a calculated one from the Alexandria database", "space_group": "I4/mmm", "cell": {"a": 4.039, "c": 18.847}, "sites": [["Pd", "2a", 0, 0, 0], ["Pd", "8g", 0, 0.5, 0.1071], ["Sn", "2b", 0, 0, 0.5], ["Se", "4e", 0, 0, 0.187]]}}, "notes_on_the_results": {"notes": ["The strongest bonds, judged by their lengths, form layers, and the shortest contact between those is Se–Se at 3.51 Å.", "The relaxed crystal is itself among the listed phases, one from Alexandria.", "No lower state came from starting with parallel spins."]}, "run_times": {"relaxation_and_ground_state": ["The learned potential PET-MAD, first guess at the structure, which DFT may not use (8 atoms): 15 s on 4 vCPUs (Intel Xeon).", "r²SCAN+rVV10 single point, 4 runs (8 atoms): from 6 s (243 k-points, light settings) to 17 s (64 k-points, spin-polarised) on 4 vCPUs, summing to 38 s.", "r²SCAN+rVV10 relaxation (8 atoms, 243 k-points, 8 steps): 14 s on 4 vCPUs (Intel Xeon 6975P-C).", "r²SCAN+rVV10 relaxation (8 atoms, 675 k-points, 7 steps): 12 s on 16 vCPUs (AMD EPYC).", "r²SCAN+rVV10 single point with band energies (8 atoms, 400 k-points, bands at 157 k-points): 30 s on 4 vCPUs (Intel Xeon Platinum 8488C).", "r²SCAN+rVV10 single point with density of states (8 atoms, 144 k-points, 1,152-point k-mesh for the density of states): 9 s on 4 vCPUs (Intel Xeon 6975P-C).", "r²SCAN+rVV10+SOC single point with density of states (8 atoms, 144 k-points, 1,152-point k-mesh for the density of states): 13 s on 16 vCPUs (AMD EPYC).", "Together these used 14 vCPU-minutes."]}}